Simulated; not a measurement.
{"step": "Ti(Cp)* + H* → Ti* + CpH*", "abbreviations": {"CpH": "cyclopentadiene, C5H6", "Cp": "cyclopentadienyl, C5H5"}, "face": "Ti₅Si₃(0001)", "about": "Part of a network of reactions for the thermal atomic layer deposition of Ti5Si3 on itself. The slab was cut from the crystal at rev-vdW-DF2's lattice (a = 7.444, c = 5.105 Å), and is 7.7 Å thick, with its lowest 53% of atoms held and Si and Ti outermost. In rev-vdW-DF2 it had the lowest surface energy of 13 endings of 3 low-index faces that aren't polar, each in its smallest cell, at chemical potentials midway between those of the film's equilibria with its two neighbouring solids. It's a magnet in rev-vdW-DF2, with up to 0.3 μB on an atom, and the learned potentials that proposed its structures take no spin. In rev-vdW-DF2's tests of this slab with Cl, CO and an adatom, a finer k-mesh than the energies' moved an energy of adsorption by up to 0.005 eV (0.2%), and more held layers by 0.08 eV (3.8%), where the percentages are of those energies' mean size. The moments lie in the slab's held underside, and the calculated crystal has none. They vary by a few μB a cell with the method and the k-mesh, at little cost in energy. r²SCAN+rVV10 would make the clean slab a stronger magnet, and 10 meV an atom lower than without spin, but that state isn't used.", "method": "Plane-wave PAW DFT in our DFT code. rev-vdW-DF2 made the structures and vibrations, from starts that learned potentials proposed, and r²SCAN+rVV10, optB88-vdW and RPBE are single points on those structures. optB88-vdW is close kin to rev-vdW-DF2, so their agreement shows little, and RPBE has no dispersion, so it binds large fragments too weakly. A star marks what is adsorbed. Each fragment is alone in its cell on a clean face, where a film that grows is crowded and rough. Energies are electronic, with no zero-point energy unless they say so. The slab is Ti54Si36, with its lowest 48 atoms held, in a cell of 1.44 nm² by 30 Å, with a dipole correction. Its k-mesh is 2×2 shifted for structures and 3×3 shifted for energies, which are extrapolated from a Gaussian smearing of 0.2 eV. Each energy had a search for lower electronic states. rev-vdW-DF2's also tested for a magnet, and the other methods have spin only where it found one. Wavenumbers are with the slab held still, so by the reduced mass the stretch of a bond to one of its atoms is too low, by up to about half where that atom is much the lighter. Reactants and products are each at their lowest found, and apart, from runs that aren't among those timed here. Atoms count as bonded within 1.22 times the sum of their covalent radii plus 0.1 Å, and hollows of different stacking aren't told apart.", "search": "The learned potential PET-MAD began 64 scans, and refined the lowest. Another learned potential climbed from 32 copies of the lowest tops. DFT tried 2 of the lowest paths, and a lower one may exist. Moves between sites and conformers are taken to be faster than the step. One calculator jumped between all these structures, which is the likely cause of any warning on its trajectory's energy.", "known_errors": ["Against 15 barriers of small molecules on Ru, Rh, Ir and NiAl, derived from measurements (three are those of functionals that match molecular beams, one of them RPBE), the mean absolute error was 0.41 eV (46% of the mean size) in rev-vdW-DF2, 0.50 (55%) in r²SCAN+rVV10, 0.35 (39%) in optB88-vdW and 0.16 (18%) in RPBE. On average rev-vdW-DF2 put the 7 from the gas 0.56 eV (77%) too low, the 5 splittings on the surface 0.29 eV (31%) too low and the 3 recombinations 0.28 eV (22%) too high. In rev-vdW-DF2, 29 differences between them of over 0.2 eV (0.87 on average) were 58% off, and 86% had the right sign. So rev-vdW-DF2 missed our pass mark (0.2 eV and 25%, with differences under 50% off and 85% right in sign). RPBE met it. Trends between faces are barely tested. No measured case had a halogen, a precursor or a large ligand, or was on Mo or a silicide.", "In all 26 whole reactions that were checked against tabulated enthalpies (of metal halides, carbonyls and RuO₄), all four methods put the way from the gaseous precursor to the film too far uphill, by a mean 1.6 to 1.9 eV a molecule (47% to 57% of the mean size). Their spread doesn't show this error, and how it's shared among the steps is unknown.", "A random 162 steps were searched again on PET-MAD alone, about three times as hard and from another seed. In rev-vdW-DF2 its top was over 0.1 eV lower (about 14% of a typical barrier) in 24, and that much higher in 11. Only 10 of the lower ones were converged saddles that lead to the products, and those were at most 0.5 eV lower.", "As a test of the program alone, VASP made r²SCAN+rVV10 single points on the same structures for 1099 steps of smaller fragments without spin. Its barriers differed from our DFT code's by a mean 0.004 eV (0.6% of their mean size), and by at most 0.03."], "outcome": "On the lowest proposed path DFT couldn't converge this step's saddle, so the barrier is only an estimate, which may be too high or too low. The top is no stationary point: DFT relaxed it with its reacting coordinates held where PET-MAD's path was highest, and with springs on any other bond within the adsorbate that was about to part. Its distances from the slab were held too, as a first relaxation slid away from that point or was otherwise unsound. ", "reaction_energy_eV": {"rev-vdW-DF2": 1.86, "r²SCAN+rVV10": 2.07, "optB88-vdW": 2.03, "RPBE": 2.46, "range": "0.60 eV, 29% of their mean size (0.21 eV without RPBE)", "signs": "agree"}, "in_rev-vdW-DF2": {"apart": {"Ti(Cp)*": "Ti to 3 Si and 4 Ti", "H*": "H to 3 Ti", "Ti*": "Ti to 3 Si and 4 Ti", "CpH*": "C to 2 Ti (×2); C to 1 Ti (×2); C to 1 Si and 1 Ti; H to 1 Ti"}, "at_the_top": {"bonds_to_the_slab_Å": {"Ti1–Ti(s)": [2.47, 3.02, 3.1, 3.33], "Ti1–Si(s)": [2.48, 2.56, 2.68], "C2–Ti(s)": [2.29, 2.37, 2.44], "C4–Ti(s)": [2.12], "C4–Si(s)": [2.2], "H5–Ti(s)": [1.96], "C10–Ti(s)": [2.62]}, "own_bonds_Å": {"C2–C4": 1.56, "C4–H5": 1.15, "C4–C6": 1.48, "C6–C8": 1.35, "C2–C10": 1.56, "C8–C10": 1.51}, "bader_charge_e": -0.24, "bader_charges_e": {"Ti1": 0.85, "C2": -0.53, "C4": -0.49, "C6": -0.03, "C8": -0.06, "C10": 0.02}, "work_function_eV": {"clean": 4.54, "with_it": 3.76}, "d_band_centre_of_the_bonded_atoms_when_clean_eV": 1.0, "moment_of_the_cell_μB": {"clean": 2.07, "with_it": 4.34}, "largest_move_of_a_slab_atom_Å": 0.35, "wavenumbers_cm-1": "145i 100 117 148 177 195 219 241 289 322 492 658 687 772 786 798 881 908 918 959 1037 1084 1094 1139 1156 1214 1309 1355 1391 1564 2476 2645 2991 3092 3104 3113"}}, "doubts": ["Some of these results are doubtful; see the notes after them."], "notes_on_the_results": {"doubts": ["Ti(Cp)* has no spin in r²SCAN+rVV10, which would make the slab a stronger magnet. Its energy includes rev-vdW-DF2's change with spin less the clean slab's, of -0.05 eV.", "H* has no spin in r²SCAN+rVV10, which would make the slab a stronger magnet. Its energy includes rev-vdW-DF2's change with spin less the clean slab's, of -0.03 eV.", "H* had the program's warning on its electronic state: changed order, unconfirmed state.", "Ti* has no spin in r²SCAN+rVV10, which would make the slab a stronger magnet. Its energy includes rev-vdW-DF2's change with spin less the clean slab's, of -0.09 eV.", "CpH* has no spin in r²SCAN+rVV10, which would make the slab a stronger magnet. Its energy includes rev-vdW-DF2's change with spin less the clean slab's, of -0.01 eV.", "CpH* had the program's warning on its electronic state: unconfirmed state.", "The top has no spin in r²SCAN+rVV10, which would make the slab a stronger magnet. Its energy includes rev-vdW-DF2's change with spin less the clean slab's, of -0.06 eV.", "The top had the program's warning on its electronic state: unconfirmed state."]}, "run_times": ["a search for a fragment's poses with the learned potential PET-MAD (101 atoms): 1,547 s on 16 vCPUs (Intel Xeon).", "a search for a step's saddles with the learned potential PET-MAD (102 atoms): 6,942 s on 16 vCPUs (Intel Xeon).", "rev-vdW-DF2 search for a saddle and its ends in our DFT code, with the learned potential PET-MAD choosing the steps (102 atoms): 4,953 s on 16 vCPUs (AMD EPYC).", "rev-vdW-DF2 relaxation of a slab in our DFT code (90 atoms): 360 s on 16 vCPUs (AMD EPYC).", "rev-vdW-DF2 single point on a slab in our DFT code, with a search for lower electronic states, 4 runs (90 to 102 atoms): 56 to 4,021 s each on 16 vCPUs (AMD EPYC, Intel Xeon).", "r²SCAN+rVV10 single point on a slab in our DFT code, with a search for lower electronic states, 2 runs (90 to 102 atoms): 151 to 439 s each on 16 vCPUs (AMD EPYC).", "optB88-vdW single point on a slab in our DFT code, with a search for lower electronic states (90 atoms): 2,621 s on 16 vCPUs (Intel Xeon).", "RPBE single point on a slab in our DFT code, with a search for lower electronic states (90 atoms): 1,691 s on 16 vCPUs (AMD EPYC).", "searches for saddles and their ends with a learned potential, and not DFT (102 atoms): 26 s on one shared H100.", "rev-vdW-DF2 relaxation of a held top in our DFT code, with the learned potential PET-MAD choosing the steps (102 atoms): 571 s on 16 vCPUs (Intel Xeon).", "rev-vdW-DF2 single point on a slab in our DFT code, with a search for lower electronic states (102 atoms): 1,646 s on 32 vCPUs (Intel Xeon).", "optB88-vdW single point on a slab in our DFT code, with a search for lower electronic states (102 atoms): 584 s on 32 vCPUs (AMD EPYC).", "RPBE single point on a slab in our DFT code, with a search for lower electronic states (102 atoms): 780 s on 32 vCPUs (Intel Xeon).", "rev-vdW-DF2 force constants of an adsorbate by finite differences in our DFT code, 2 runs (102 atoms): 3,102 to 5,049 s each on 16 vCPUs (Intel Xeon)."]}